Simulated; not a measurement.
{"formula": "NiCu6Au", "space_group": "P4/mmm", "property": "optical response and colour of a metal", "method": {"name": "r²SCAN", "program": "dft", "known_error": "In our tests on 21 metals, its reflectance near 633 nm missed the measured one by 4 percentage points in the median, but by 19 to 28 in copper, TiN and AuAl₂, and in an earlier test by 38 in VN."}, "notes": ["The spectrum is that of independent particles, without local fields or spin–orbit coupling. The free electrons' damping isn't calculated, but taken as 0.1 eV. The transitions between bands are smeared by 0.1 eV, and their lifetimes, which would smooth peaks and dips, are left out.", "A reflectance is a flat surface's at normal incidence, and the colour is that of its mirror reflection in daylight. They and ε are means over polarisations. The film is free-standing and has that mean ε, and the sunlight is AM1.5G. The sphere is far smaller than the wavelength, and a value for a range is a mean over photon energy.", "r²SCAN puts the filled d bands of Cu too high, so any transitions from them begin too low, in a true metal by some tenths of an eV.", "The lowest plasmon is taken as the first energy at which ε₁ rises through zero with an ε₂ under 2, or under 5 if that zero is sharp."], "values": {"unscreened_plasma_energy_of_free_electrons_eV": 6.14, "least_unscreened_plasma_energy_over_polarisations_eV": 6.07, "polarisation_of_plasmon_and_onset": "none, as they are those of the mean ε", "lowest_plasmon_eV": null, "interband_onset_eV": null, "reflectance_percent": {"450 nm": 59, "550 nm": 67, "633 nm": 69, "650 nm": 70}, "permittivity_at_633_nm": {"ε1": -13, "ε2": 15}, "interband_ε2": {"0.5 eV": 89, "0.75 eV": 88, "1 eV": 40, "1.25 eV": 26, "1.5 eV": 19, "2 eV": 14, "3 eV": 8.3, "5 eV": 5.9}, "plasmonic_quality_−ε1/ε2_at_633_nm": 0.83, "colour_CIELAB": {"L*": 85, "a*": 0, "b*": 6, "C*": 6}, "sunlight_absorbed_by_an_opaque_piece_percent": 27, "daylight_through_a_10_nm_film_percent": 29, "width_of_hyperbolic_range_eV": 0.0, "absorption_of_a_small_sphere_in_water_um2_per_um3": {"400 to 700 nm": 21, "700 to 1350 nm": 3.3}, "mean_interband_ε2_from_800_to_2500_nm": 54}, "structure": {"cell": {"a": 3.656, "c": 7.229}, "sites": [["Ni", "1a", 0, 0, 0], ["Cu", "1c", 0.5, 0.5, 0], ["Cu", "1d", 0.5, 0.5, 0.5], ["Cu", "4i", 0, 0.5, 0.2342], ["Au", "1b", 0, 0, 0.5]], "relaxed_in": "r²SCAN", "starting_structure": "a calculated one from the Alexandria database"}, "ground_state": {"method": "r²SCAN", "program": "dft", "energy_above_hull_meV_per_atom": 13, "magnetic_order": "none"}, "notes_on_the_results": {"notes": ["The free electrons' plasma energy is 6.14 eV (6.2 across c and 6.1 along c). The mean ε₁ first rises through zero at 9.60 eV, but with an ε₂ of 2.3 that is too damped to count as a plasmon. With such a loss a zero counts only if its width is under a fifth of its energy, and this one's width is more than that energy. The mean ε has no plasmon up to 24 eV.", "Up to 8 eV, the mean ε₂ of the transitions between bands has a local peak of 126 at 0.6 eV. It is already over 1 at 0.3 eV, the lowest energy that is looked at, so no onset is given.", "The absorption of a small sphere of it in water has no strong, clear peak between 0.5 and 5 eV, but rises to 75 μm² per μm³ by 5 eV. The sphere's plasmon needs ε₁ near −3.5 and a small ε₂."]}, "run_times": {"this_property": ["r²SCAN single point with independent-particle optics (8 atoms, 576 k-points, 115 bands, k·p interpolation between the k-points): 48 s on 4 vCPUs (AMD EPYC)."]}}